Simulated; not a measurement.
{"formula": "BS", "space_group": "R-3m", "property": "Seebeck coefficient against doping and temperature", "of": {"carriers": "electrons"}, "method": {"name": "Boltzmann equation at a constant relaxation time, on r²SCAN's bands with spin–orbit coupling and without rVV10", "program": "The DFT code and BoltzTraP2 26.3.1"}, "notes": ["BoltzTraP2 interpolated the bands from 595 k-points that symmetry leaves distinct, and misses further points near the edges by about 1 meV.", "Each mass is that of one parabolic band with as many electrons and the same conductivity or Seebeck coefficient.", "The values without an axis are for grains of all orientations side by side.", "While one sign of carrier conducts, the coefficient depends on how the relaxation time changes with energy, and not on its length. The second set of values has scattering in proportion to the density of states, which in doped crystals missed measurements by more, nearly always falling short, and sometimes had the wrong sign.", "Doping only moves the Fermi level in the static crystal's bands, which is crude at 10²¹ per cm³. Phonon drag and polarons are left out, and whether the crystal can be so doped or so heated isn't calculated.", "The remaining notes are on the crystal's structure and ground state.", "The gap in r²SCAN+rVV10 is typically 20 to 30% too narrow, by our tests."], "caution": "Some of these results are doubtful; see the notes after them.", "values": {"net_doping_per_cm3": [1e+18, 1e+19, 1e+20, 1e+21], "seebeck_coefficient_microvolt_per_K": {"300 K": [-650, -452, -259, -88], "600 K": [-729, -531, -334, -144], "900 K": [-771, -572, -375, -181]}, "seebeck_coefficient_with_scattering_by_density_of_states_microvolt_per_K": {"300 K": [-590, -393, -211, -72], "600 K": [-696, -498, -303, -128], "900 K": [-746, -547, -350, -162]}, "seebeck_coefficient_by_axis_microvolt_per_K": {"a": {"300 K": [-654, -456, -262, -90], "600 K": [-732, -534, -337, -147], "900 K": [-774, -576, -378, -183]}, "c": {"300 K": [-625, -427, -235, -71], "600 K": [-702, -504, -307, -119], "900 K": [-742, -544, -346, -153]}}, "conductivity_over_relaxation_time_1e18_per_ohm_m_s": {"300 K": [0.062, 0.62, 6.2, 60], "600 K": [0.061, 0.61, 6.0, 59], "900 K": [0.059, 0.59, 5.9, 58]}, "conductivity_over_relaxation_time_by_axis_1e18_per_ohm_m_s": {"a": {"300 K": [0.081, 0.81, 8.1, 82], "600 K": [0.081, 0.81, 8.1, 81], "900 K": [0.08, 0.8, 8.0, 79]}, "c": {"300 K": [0.025, 0.25, 2.4, 18], "600 K": [0.02, 0.19, 1.9, 16], "900 K": [0.017, 0.17, 1.6, 15]}}, "fermi_level_above_the_conduction_band_bottom_eV": {"300 K": [-0.13, -0.07, 0.0, 0.11], "600 K": [-0.31, -0.19, -0.07, 0.09], "900 K": [-0.51, -0.33, -0.15, 0.06]}, "conductivity_mass_in_electron_masses": {"300 K": [0.45, 0.45, 0.45, 0.47], "600 K": [0.47, 0.47, 0.47, 0.48], "900 K": [0.48, 0.48, 0.48, 0.49]}, "seebeck_mass_in_electron_masses": {"300 K": [3.4, 3.4, 3.4, 3.1], "600 K": [3.1, 3.1, 3.1, 2.9], "900 K": [2.9, 2.9, 2.8, 2.7]}, "highest_power_factor_over_relaxation_time_1e10_W_per_m_K2_s": {"300 K": 56, "600 K": 120, "900 K": 190}, "doping_at_that_power_factor_per_cm3": {"300 K": 4e+20, "600 K": 8e+20, "900 K": 1e+21}, "seebeck_coefficient_at_that_power_factor_microvolt_per_K": {"300 K": -151, "600 K": -159, "900 K": -181}, "gap_of_these_bands_eV": 2.26}, "structure": {"cell": {"a": 3.05, "c": 20.446}, "sites": [["B", "6c", 0, 0, 0.0415], ["S", "6c", 0, 0, 0.251]], "relaxed_in": "r²SCAN+rVV10", "starting_structure": "a calculated one from the Open Quantum Materials Database"}, "ground_state": {"method": "r²SCAN+rVV10", "program": "dft", "energy_above_hull_meV_per_atom": 0, "magnetic_order": "none"}, "notes_on_the_results": {"notes": ["The bands have a gap of 2.26 eV, against a gap of 2.26 eV without spin–orbit coupling.", "Within 0.3 eV of their bottom, the conduction bands have minima at a point near k = (0, 0.34, 0.47) (6 valleys). Here k is in the reciprocal axes of the conventional cell. Valleys with a barrier of under 15 meV between them count as one.", "The highest power factor is sought among the dopings of 10¹⁷ to 10²¹ per cm³ that give the coefficient the carriers' own sign, and leave the Fermi level within 0.5 eV of the gap. At 900 K it is still rising at one of those limits."], "on_the_method": {"known_error": "In our only tests with gaps over 1 eV in r²SCAN, on three oxides and TiCoSb, whose gaps reach 2.2 eV, it fell short of all 14 measured coefficients, typically by a third."}}, "run_times": {"this_property": ["r²SCAN single point, 2 runs (4 atoms): 2 s (200 k-points) and 3 s (722 k-points) on 4 vCPUs (Intel Xeon 6975P-C).", "r²SCAN single point with band energies, 2 runs (4 atoms, 200 k-points): 5 s (bands at 34 k-points) and 12 s (bands at 105 k-points) on 4 vCPUs (Intel Xeon).", "r²SCAN+SOC single point with band energies, 2 runs (4 atoms, 200 k-points): 6 s (bands at 42 k-points) and 8 s (bands at 80 k-points) on 4 vCPUs (AMD EPYC).", "r²SCAN+SOC single point with band energies, 2 runs (4 atoms, 200 k-points): 6 s (bands at 257 k-points) and 7 s (bands at 256 k-points) on 16 vCPUs (AMD EPYC).", "BoltzTraP2, band interpolation and Boltzmann transport (4 atoms, 4 bands, 595 irreducible k-points): 39 s on 4 vCPUs (Intel Xeon).", "BoltzTraP2, band interpolation and search for valleys (4 atoms, 4 bands, 595 irreducible k-points): 38 s on 4 vCPUs (Intel Xeon).", "Together these used 11 vCPU-minutes."]}}